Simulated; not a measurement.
{"formula": "Cu2CdGeSe2S2", "space_group": "C2", "property": "point defect", "of": {"defect": "interstitial H"}, "method": {"name": "r²SCAN supercell at one k-point, searched from several starting structures in PBEsol, corrected for its size, and set against HSE06's band edges", "program": "VASP 6.6.1, with our DFT code for the band edges and the permittivity, and pydefect 0.10.1 for the correction", "known_error": "Hydrogen's levels were 0.07 eV from measured ones on average in eight semiconductors; formation energies were 0.5 eV off for Schottky and Frenkel pairs, nearly all in halides, and a like calculation of neutral oxygen vacancies was 0.8 eV off."}, "notes": ["H₂ is taken as no richer than at 1000 K and 1 bar, and all else is at 0 K. Steam and hydrogen's other gaseous compounds are counted only as solids at 0 K, so in a crystal that hydrogen reduces easily the true formation energy is higher.", "Only its likeliest places were calculated, so a lower one may have been missed. Only the nearest neighbours are listed, so longer bonds may be left out.", "The remaining notes are on the crystal's structure and ground state.", "r²SCAN puts Cu's and Ag's filled d levels too high, so such a compound's gap is typically 0.6 to 1.1 eV too narrow, and can close."], "caution": "Some of these results are doubtful; see the notes after them.", "structure": {"cell": {"a": 12.092, "b": 5.626, "c": 5.64, "beta": 117.02}, "sites": [["Cu", "4c", 0.2505, 0, 0.2798], ["Cd", "2a", 0, 0.4955, 0], ["Ge", "2b", 0, 0.015, 0.5], ["Se", "4c", 0.1381, 0.7775, 0.8663], ["S", "4c", 0.1313, 0.2344, 0.4021]], "relaxed_in": "r²SCAN", "starting_structure": "a calculated one from the Open Quantum Materials Database"}, "values": {"host_band_gap_eV": 1.2, "stable_charges": [1, -1], "transition_levels": [{"charges": "+1/-1", "above_valence_band_eV": 1.08, "below_conduction_band_eV": 0.13}], "formation_energy_with_fermi_level_at_valence_band_top_eV": {"+1": 0.92, "-1": 3.08}, "formation_energy_with_fermi_level_in_mid_gap_eV": 1.52, "growth_for_these_energies": {"favours_the_defect": "most", "chemical_potentials_from_elements_at_0_K_eV": {"H": -0.71}, "in_equilibrium_with": ["H₂ gas at 1000 K and 1 bar"]}}, "ground_state": {"method": "r²SCAN", "program": "our DFT code", "energy_above_hull_meV_per_atom": 12, "magnetic_order": "none"}, "notes_on_the_results": {"notes": ["Charges from +1 to −1 were calculated, in a supercell of 48 atoms whose images lie 10.4 Å apart. There, at one mean-value k-point, away from Γ, VASP relaxed twelve defect structures with PBEsol, and then, with r²SCAN, the best at each charge that the defect held. A relaxation stops, often at its first step in the second functional, once it is predicted to gain under 4 meV more in the first or 8 meV in the second, and that gain is counted. One that runs out of steps may have up to 50 meV left. The size correction (after Kumagai and Oba) uses a static permittivity of 11.2 to 11.5 by axis, from our DFT code's perturbation theory with r²SCAN. That functional gives this crystal a direct gap of only 0.44 eV, so the permittivity is a rough one, from a coarse k-mesh that avoids the points of high symmetry.", "Aligned by the mean electrostatic potential, HSE06's valence-band top lies 0.59 eV below r²SCAN's, and its conduction-band bottom 0.15 eV above r²SCAN's, whose gap is 0.46 eV with the supercell's settings. Unless it is said below, a deep level stays put while those edges move, so its depth changes by that edge's shift.", "The level (+1/−1) takes more than one electron at once (negative U), and there the charge 0 lies 0.11 eV higher by a hydrogen-like estimate.", "At a charge of +1, it has 1 S at 1.39 Å, and one Cu atom has moved 0.7 Å away from it. At a charge of −1, it has 1 Ge at 1.55 Å."]}, "run_times": {"this_property": ["Our DFT code, r²SCAN single point (8 atoms, 60 k-points): 11 s on 4 vCPUs (Intel Xeon 6975P-C).", "Our DFT code, HSE06 single point with band energies (8 atoms, 5×5×5 k-mesh, bands at 2 k-points): 2.0 min on 16 vCPUs (AMD EPYC).", "Our DFT code, r²SCAN single point with band energies (8 atoms, 5×5×5 k-mesh, bands at 4 k-points): 14 s on 4 vCPUs (AMD EPYC).", "Our DFT code, r²SCAN DFPT permittivity and Born charges with their ground state (8 atoms, 48 k-points): 1.8 min on 16 vCPUs (AMD EPYC).", "Our DFT code, r²SCAN DFPT Γ-point phonons with their ground state (8 atoms, 48 k-points): 12 min on 16 vCPUs (AMD EPYC).", "pydefect, finite-size charge corrections, 13 runs: 2 s each on 4 vCPUs, summing to 26 s.", "Its runs, timed or not, include those on the perfect crystal, and any on an element, but not those behind its hull of competing phases."]}}